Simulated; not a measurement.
{"material": "SrZrO₃/LaAl₀.₂₅Lu₀.₇₅O₃ on KTaO₃(001)", "family": "junctions of perovskite oxides", "design": {"substrate": "KTaO3", "face": "001", "first": "SrZrO3", "second": "LaAl0.25Lu0.75O3"}, "junction": "SrZrO₃/LaAl₀.₂₅Lu₀.₇₅O₃ on KTaO₃(001)", "structure": "perovskite", "substrate": "KTaO₃", "face": "(001)", "method": {"program": "dft", "version": "0.2.0 for most permittivities and relaxations of superlattices", "settings": "PAW at 520 eV. Each layer is relaxed in r²SCAN as a strained bulk crystal. Its band edges are those of a dielectric-dependent hybrid, which is PBE0 with its share of exact exchange set once to the inverse of the layer's electronic permittivity in r²SCAN. r²SCAN adds the shifts from a finer k-mesh and from spin–orbit coupling. The potentials at the atoms of an r²SCAN superlattice line up the two layers, whose middles are held while the interfaces relax, and the barriers are the mean of its two interfaces'."}, "check_against_measurements": {"summary": "The barrier for holes was compared with five measured junctions (Schafranek et al., 2011; Treske et al., 2015; Baniecki et al., 2017; Kim et al., 2019; Hoffmann et al., 2026), which are too few for a verdict. Two of the five are photoemission values that their authors think 0.3 and 0.4 eV too small, and two more junctions were left out since laboratories disagree. Its mean error was 0.58 eV in a value, more than the measured values' mean size of 0.34 eV, and 0.43 eV in a change between two junctions, which beats predicting no change (0.73 eV) only through one of the five. Two barriers calculated as 1.1 eV were measured as 0.16 and 0.30 eV, and one calculated as −0.54 eV as 0.15 eV. HSE06, which hadn't been chosen beforehand, did better on the same five, with 0.37 eV in a value and 0.16 eV in a change. The barrier for electrons did worse than predicting no change, with a mean error of 1.2 eV on six junctions, whose values were derived from valence offsets and gaps, or from tunnelling fits that their authors call underestimates (Kim et al., 2017 and 2019; Cho et al., 2021). Alloys and the gaps are unchecked.", "properties": {"barrier for holes": {"bar": "missed, with too few cases, an error in a change of 0.43 eV, against a bar of 0.35 and 0.73 for predicting no change, and an error in a value of 0.58 eV, against a bar of 0.17", "least_change_taken_as_resolved": "0.75 eV"}}, "failed": {"barrier for electrons": "an error in a change of 0.83 eV, against a bar of 0.13 and 0.27 for predicting no change"}}, "warnings": "An alloy is one small ordered cell, the interfaces are undoped, and the atoms don't vibrate. Whether a layer could be grown, or would relax its strain, separate or take another structure, is untested. Each bulk layer keeps a centre of inversion, so a ferroelectric is calculated unpolarised. The superlattice's free planes can polarise. In five junctions with a titanate, barring their moves in the plane changed the r²SCAN line-up by up to 0.05 eV. Relaxed in the DFT code's r²SCAN, eleven alloys' lattice constants lay from 0.1% below to 0.8% above the interpolated ones, so an alloy's strains can be out by that much. Two B cations in equal amounts are in rock-salt order, whose gap may be far from a random alloy's. The layers share an AO plane at one interface and a BO₂ plane at the other, and the barriers are the mean of the two. Those planes leave no charge even where the cations' valences differ, so any electron gas is left out.", "definitions": "The barrier for electrons is the second layer's conduction edge less the first's, and that for holes is the first's valence edge less the second's. Of the four methods, the last is the result, and the only one that the check against measurements speaks of. The substrate only sets the lattice in the plane. Strain is positive under tension, against a lattice that in an alloy is interpolated linearly between calculated ones.", "barriers_from_the_first_layer_into_the_second_eV": {"r²SCAN": {"electrons": 1.209, "holes": -1.15}, "HSE06": {"electrons": 1.536, "holes": -0.828}, "dielectric-dependent hybrid": {"electrons": 1.503, "holes": -0.881}, "that hybrid with spin–orbit coupling": {"electrons": 1.527, "holes": -1.073}}, "calculated_alignment": "staggered (type II)", "layers": [{"material": "SrZrO₃", "is_an_ordered_model_of_an_alloy": false, "strains_along_the_cell_vectors_in_the_plane_percent": [-2.91, -2.91], "principal_strains_in_the_plane_percent": [-2.91, -2.91], "strain_along_the_growth_percent": 2.93, "mean_bonds_A": {"Zr–O": 2.08}, "mean_B_O_B_angles_degrees": {"in the plane": 150.8, "across the plane": 175.5}, "electronic_permittivity_r2scan": 4.27, "share_of_exact_exchange": 0.234, "orbitals_of_the_edges_r2scan": {"valence": {"O 2p": 0.988, "Zr 4p": 0.011}, "conduction": {"O 2p": 0.037, "Zr 4d": 0.96}}, "gap_eV": {"r²SCAN": 4.294, "HSE06": 5.346, "dielectric-dependent hybrid": 5.942, "that hybrid with spin–orbit coupling": 5.897}, "structure_before_relaxing_A": {"symbols": ["O", "O", "O", "O", "O", "O", "O", "O", "O", "O", "O", "O", "Zr", "Zr", "Zr", "Zr", "Sr", "Sr", "Sr", "Sr"], "cell": [[5.643, 0.0, 0.0], [0.0, 5.643, 0.0], [0.0, 0.0, 8.366834]], "positions": [[1.269675, 1.551825, -0.209156], [4.091175, 1.269675, 0.209156], [1.551825, 4.373325, -0.209156], [4.373325, 4.091175, 0.209156], [0.28217, 0.0, 2.091708], [2.53933, 2.8215, 2.091708], [1.551825, 1.269675, 4.392573], [4.373325, 1.551825, 3.974261], [1.269675, 4.091175, 4.392573], [4.091175, 4.373325, 3.974261], [-0.28217, 0.0, 6.275125], [3.10367, 2.8215, 6.275125], [0.0, 0.0, 0.0], [2.8215, 2.8215, 0.0], [0.0, 0.0, 4.183417], [2.8215, 2.8215, 4.183417], [2.8215, 0.0, 2.091708], [0.0, 2.8215, 2.091708], [2.8215, 0.0, 6.275125], [0.0, 2.8215, 6.275125]]}, "structure_after_relaxing_A": {"symbols": ["O", "O", "O", "O", "O", "O", "O", "O", "O", "O", "O", "O", "Zr", "Zr", "Zr", "Zr", "Sr", "Sr", "Sr", "Sr"], "cell": [[5.643, 0.0, 0.0], [0.0, 5.643, 0.0], [0.0, -0.013541, 8.460577]], "positions": [[1.044748, 1.763244, 8.408936], [3.866248, 1.044715, 0.051641], [1.776752, 4.584744, 8.408936], [4.598252, 3.866215, 0.051641], [0.083104, -0.003385, 2.115144], [2.738396, 2.818115, 2.115144], [1.776752, 1.037945, 4.28193], [4.598252, 1.770014, 4.178648], [1.044748, 3.859445, 4.28193], [3.866248, 4.591514, 4.178648], [5.559896, -0.010156, 6.345433], [2.904604, 2.811344, 6.345433], [-0.0, -0.0, -0.0], [2.8215, 2.8215, 0.0], [0.0, -0.00677, 4.230289], [2.8215, 2.81473, 4.230289], [2.802171, -0.003385, 2.115144], [0.019329, 2.818115, 2.115144], [2.840829, -0.010156, 6.345433], [-0.019329, 2.811344, 6.345433]]}}, {"material": "LaAl₀.₂₅Lu₀.₇₅O₃", "is_an_ordered_model_of_an_alloy": true, "strains_along_the_cell_vectors_in_the_plane_percent": [-2.32, -2.32], "principal_strains_in_the_plane_percent": [-2.32, -2.32], "strain_along_the_growth_percent": 3.34, "mean_bonds_A": {"Al–O": 1.967, "Lu–O": 2.177}, "warning": "The spin–orbit shift of a valence edge with Lu 4f in it is r²SCAN's, and is too large. In LaLuO₃ the DFT code gives 0.21 eV in r²SCAN, and 0.04 eV in the hybrid itself.", "mean_B_O_B_angles_degrees": {"in the plane": 145.9, "across the plane": 149.0}, "electronic_permittivity_r2scan": 4.4, "share_of_exact_exchange": 0.227, "orbitals_of_the_edges_r2scan": {"valence": {"O 2p": 0.633, "Lu 5p": 0.009, "Lu 4f": 0.33, "La 5d": 0.017, "La 4f": 0.006}, "conduction": {"O 2s": 0.006, "O 2p": 0.038, "Lu 5d": 0.239, "La 5d": 0.21, "La 4f": 0.501}}, "gap_eV": {"r²SCAN": 4.354, "HSE06": 6.055, "dielectric-dependent hybrid": 6.565, "that hybrid with spin–orbit coupling": 6.352}, "structure_before_relaxing_A": {"symbols": ["O", "O", "O", "O", "O", "O", "O", "O", "O", "O", "O", "O", "Al", "Lu", "Lu", "Lu", "La", "La", "La", "La"], "cell": [[5.643, 0.0, 0.0], [0.0, 5.643, 0.0], [0.0, 0.0, 8.285857]], "positions": [[1.269675, 1.551825, -0.207144], [4.091175, 1.269675, 0.207144], [1.551825, 4.373325, -0.207144], [4.373325, 4.091175, 0.207144], [0.282153, 0.0, 2.071464], [2.539347, 2.8215, 2.071464], [1.269675, 1.551825, 4.350073], [4.091175, 1.269675, 3.935784], [1.551825, 4.373325, 4.350073], [4.373325, 4.091175, 3.935784], [-0.282153, 0.0, 6.214393], [3.103653, 2.8215, 6.214393], [0.0, 0.0, 0.0], [2.8215, 2.8215, 0.0], [0.0, 0.0, 4.142929], [2.8215, 2.8215, 4.142929], [2.8215, 0.0, 2.071464], [0.0, 2.8215, 2.071464], [2.8215, 0.0, 6.214393], [0.0, 2.8215, 6.214393]]}, "structure_after_relaxing_A": {"symbols": ["O", "O", "O", "O", "O", "O", "O", "O", "O", "O", "O", "O", "Al", "Lu", "Lu", "Lu", "La", "La", "La", "La"], "cell": [[5.643, 0.0, 0.0], [0.0, 5.643, 0.0], [0.070403, -0.006293, 8.443183]], "positions": [[1.177259, 1.515971, 8.052609], [4.151407, 1.126968, 0.390961], [1.561995, 4.509739, 8.052222], [4.536144, 4.120736, 0.390574], [0.573111, 0.160694, 1.982468], [2.277157, 2.994264, 2.095386], [1.099536, 1.750338, 4.782349], [3.922303, 1.062575, 3.645869], [1.791099, 4.574131, 4.797314], [4.613866, 3.886369, 3.660834], [5.140292, -0.166988, 6.460715], [3.436245, 2.642442, 6.347797], [0.0, 0.0, -0.0], [2.8215, 2.8215, -0.0], [0.035201, -0.003147, 4.221591], [2.856701, 2.818353, 4.221591], [2.919924, -0.200241, 2.008372], [-0.045271, 2.587745, 1.998652], [2.793479, 0.193948, 6.434811], [0.115674, 3.048962, 6.444531]]}}], "superlattice": {"thicknesses_A": {"LaAl₀.₂₅Lu₀.₇₅O₃": 23.2, "SrZrO₃": 27.5}, "atoms_held": [1, 3, 6, 8, 11, 14, 17, 20, 23, 26, 29, 31, 34, 36, 39, 42, 45, 48, 51, 53, 56, 59, 63, 66, 70, 73, 76, 79, 82, 85, 89, 92, 95, 98, 102, 105, 108, 111, 115, 118], "structure_before_relaxing_A": {"symbols": ["O", "O", "O", "O", "O", "O", "O", "O", "O", "O", "O", "O", "O", "O", "O", "O", "O", "O", "O", "O", "O", "O", "O", "O", "O", "O", "O", "O", "O", "O", "O", "O", "O", "Al", "Al", "Al", "Lu", "Lu", "Lu", "Lu", "Lu", "Lu", "Lu", "Lu", "La", "La", "La", "La", "La", "La", "La", "La", "La", "La", "La", "O", "O", "O", "O", "O", "O", "O", "O", "O", "O", "O", "O", "O", "O", "O", "O", "O", "O", "O", "O", "O", "O", "O", "O", "O", "O", "O", "O", "O", "O", "O", "O", "O", "O", "O", "O", "O", "O", "O", "Zr", "Zr", "Zr", "Zr", "Zr", "Zr", "Zr", "Zr", "Zr", "Zr", "Zr", "Zr", "Zr", "Sr", "Sr", "Sr", "Sr", "Sr", "Sr", "Sr", "Sr", "Sr", "Sr", "Sr", "Sr", "Sr"], "cell": [[5.643, 0.0, 0.0], [0.0, 5.643, 0.0], [0.193608, -0.061314, 50.715628]], "positions": [[1.300464, 1.46095, 50.325055], [1.177259, 1.515971, 8.052609], [1.247662, 1.509678, 16.495792], [4.22181, 1.120675, 8.834144], [4.292213, 1.114382, 17.277327], [1.6852, 4.454718, 50.324668], [1.561995, 4.509739, 8.052222], [1.632398, 4.503446, 16.495405], [4.606547, 4.114443, 8.833757], [4.67695, 4.10815, 17.27694], [0.573111, 0.160694, 1.982468], [0.643514, 0.154401, 10.425651], [0.713917, 0.148108, 18.868834], [2.277157, 2.994264, 2.095386], [2.34756, 2.987971, 10.538569], [2.417963, 2.981678, 18.981752], [1.099536, 1.750338, 4.782349], [1.169939, 1.744045, 13.225532], [1.240342, 1.737752, 21.668715], [3.922303, 1.062575, 3.645869], [3.992706, 1.056282, 12.089052], [4.063109, 1.049989, 20.532235], [1.791099, 4.574131, 4.797314], [1.861502, 4.567838, 13.240497], [1.931905, 4.561545, 21.68368], [4.613866, 3.886369, 3.660834], [4.684269, 3.880076, 12.104017], [4.754672, 3.873783, 20.5472], [5.140292, 5.476012, 6.460715], [5.210695, 5.469719, 14.903898], [3.436245, 2.642442, 6.347797], [3.506648, 2.636149, 14.79098], [3.577051, 2.629856, 23.234163], [0.0, 0.0, 0.0], [0.070403, -0.006293, 8.443183], [0.140806, -0.012586, 16.886366], [2.891903, 2.815207, 8.443183], [2.962306, 2.808914, 16.886366], [0.035201, -0.003147, 4.221591], [0.105604, -0.00944, 12.664774], [0.176007, -0.015733, 21.107957], [2.856701, 2.818353, 4.221591], [2.927104, 2.81206, 12.664774], [2.997507, 2.805767, 21.107957], [2.919924, 5.442759, 2.008372], [2.990327, 5.436466, 10.451555], [3.06073, 5.430173, 18.894738], [5.597729, 2.587745, 1.998652], [5.668132, 2.581452, 10.441835], [0.095535, 2.575159, 18.885018], [2.793479, 0.193948, 6.434811], [2.863882, 0.187655, 14.877994], [0.115674, 3.048962, 6.444531], [0.186077, 3.042669, 14.887714], [0.25648, 3.036376, 23.330897], [1.238356, 1.756094, 25.282256], [1.238356, 1.742553, 33.742833], [1.238356, 1.729012, 42.20341], [4.059856, 1.024024, 25.385538], [4.059856, 1.010483, 33.846115], [4.059856, 0.996942, 42.306692], [3.866248, 1.044715, 0.051641], [1.97036, 4.577594, 25.282256], [1.97036, 4.564053, 33.742833], [1.97036, 4.550512, 42.20341], [4.79186, 3.845524, 25.385538], [4.79186, 3.831983, 33.846115], [4.79186, 3.818442, 42.306692], [4.598252, 3.866215, 0.051641], [0.276712, -0.024076, 27.449041], [0.276712, -0.037617, 35.909618], [0.276712, -0.051158, 44.370195], [2.932004, 2.797424, 27.449041], [2.932004, 2.783883, 35.909618], [2.932004, 2.770342, 44.370195], [1.97036, 1.017254, 29.615827], [1.97036, 1.003713, 38.076404], [1.97036, 0.990172, 46.536981], [4.79186, 1.749323, 29.512545], [4.79186, 1.735782, 37.973122], [4.79186, 1.722241, 46.433699], [1.238356, 3.838754, 29.615827], [1.238356, 3.825213, 38.076404], [1.238356, 3.811672, 46.536981], [4.059856, 4.570823, 29.512545], [4.059856, 4.557282, 37.973122], [4.059856, 4.543741, 46.433699], [0.110504, -0.017306, 23.218753], [5.753504, -0.030847, 31.67933], [5.753504, -0.044388, 40.139907], [5.753504, -0.057929, 48.600484], [3.098212, 2.790653, 31.67933], [3.098212, 2.777112, 40.139907], [3.098212, 2.763571, 48.600484], [0.193608, -0.020691, 25.333897], [0.193608, -0.034232, 33.794474], [0.193608, -0.047773, 42.255051], [3.015108, 2.800809, 25.333897], [3.015108, 2.787268, 33.794474], [3.015108, 2.773727, 42.255051], [2.8215, 2.8215, -0.0], [0.193608, -0.027461, 29.564186], [0.193608, -0.041002, 38.024763], [0.193608, -0.054543, 46.48534], [3.015108, 2.794039, 29.564186], [3.015108, 2.780498, 38.024763], [3.015108, 2.766957, 46.48534], [2.995779, -0.024076, 27.449041], [2.995779, -0.037617, 35.909618], [2.995779, -0.051158, 44.370195], [0.212937, 2.797424, 27.449041], [0.212937, 2.783883, 35.909618], [0.212937, 2.770342, 44.370195], [3.034437, -0.017306, 23.218753], [3.034437, -0.030847, 31.67933], [3.034437, -0.044388, 40.139907], [3.034437, -0.057929, 48.600484], [0.174279, 2.790653, 31.67933], [0.174279, 2.777112, 40.139907], [5.817279, 2.763571, 48.600484]]}, "structure_after_relaxing_A": {"symbols": ["O", "O", "O", "O", "O", "O", "O", "O", "O", "O", "O", "O", "O", "O", "O", "O", "O", "O", "O", "O", "O", "O", "O", "O", "O", "O", "O", "O", "O", "O", "O", "O", "O", "Al", "Al", "Al", "Lu", "Lu", "Lu", "Lu", "Lu", "Lu", "Lu", "Lu", "La", "La", "La", "La", "La", "La", "La", "La", "La", "La", "La", "O", "O", "O", "O", "O", "O", "O", "O", "O", "O", "O", "O", "O", "O", "O", "O", "O", "O", "O", "O", "O", "O", "O", "O", "O", "O", "O", "O", "O", "O", "O", "O", "O", "O", "O", "O", "O", "O", "O", "Zr", "Zr", "Zr", "Zr", "Zr", "Zr", "Zr", "Zr", "Zr", "Zr", "Zr", "Zr", "Zr", "Sr", "Sr", "Sr", "Sr", "Sr", "Sr", "Sr", "Sr", "Sr", "Sr", "Sr", "Sr", "Sr"], "cell": [[5.643, 0.0, 0.0], [0.0, 5.643, 0.0], [0.193608, -0.061314, 50.715628]], "positions": [[1.507595, 1.350909, 50.461877], [1.177259, 1.515971, 8.052609], [1.247753, 1.510305, 16.489498], [4.22181, 1.120675, 8.834144], [4.289319, 1.11493, 17.268395], [1.635243, 4.286271, 50.466026], [1.561995, 4.509739, 8.052222], [1.631245, 4.503067, 16.488659], [4.606547, 4.114443, 8.833757], [4.675855, 4.106638, 17.273072], [0.502833, 0.132274, 1.954909], [0.643514, 0.154401, 10.425651], [0.696771, 0.139429, 18.837095], [2.374189, 2.946227, 2.000617], [2.34756, 2.987971, 10.538569], [2.425565, 2.978164, 18.97524], [1.103229, 1.739467, 4.741996], [1.169939, 1.744045, 13.225532], [1.193757, 1.761164, 21.576935], [3.848825, 0.996551, 3.62175], [3.992706, 1.056282, 12.089052], [4.040338, 1.041591, 20.512748], [1.774105, 4.557058, 4.755065], [1.861502, 4.567838, 13.240497], [1.853245, 4.499192, 21.627939], [4.675066, 3.815251, 3.64101], [4.684269, 3.880076, 12.104017], [4.749834, 3.857538, 20.577992], [5.130304, 5.470479, 6.433522], [5.210695, 5.469719, 14.903898], [3.430768, 2.640209, 6.322763], [3.506648, 2.636149, 14.79098], [3.528938, 2.701589, 23.303373], [0.054788, -0.023908, -0.07389], [0.070403, -0.006293, 8.443183], [0.137753, -0.011276, 16.878887], [2.891903, 2.815207, 8.443183], [2.962242, 2.807776, 16.883237], [0.009126, -0.000185, 4.186366], [0.105604, -0.00944, 12.664774], [0.18581, -0.011633, 21.034026], [2.871255, 2.81793, 4.189223], [2.927104, 2.81206, 12.664774], [2.98718, 2.80434, 21.10728], [2.868508, 5.515153, 1.892111], [2.990327, 5.436466, 10.451555], [3.051901, 5.431232, 18.880633], [5.627046, 2.659179, 1.907762], [5.668132, 2.581452, 10.441835], [0.096547, 2.585348, 18.887446], [2.775495, 0.190662, 6.405491], [2.863882, 0.187655, 14.877994], [0.119987, 3.047201, 6.420102], [0.186077, 3.042669, 14.887714], [0.267918, 3.076477, 23.191005], [1.287503, 1.727411, 25.019857], [1.238356, 1.742553, 33.742833], [1.235857, 1.736346, 42.202236], [4.061181, 1.064747, 25.644902], [4.059856, 1.010483, 33.846115], [4.065168, 1.006822, 42.33849], [4.235922, 1.262825, 0.256789], [1.861058, 4.498016, 25.070394], [1.97036, 4.564053, 33.742833], [1.97402, 4.555769, 42.203404], [4.769754, 3.889597, 25.614412], [4.79186, 3.831983, 33.846115], [4.784891, 3.827935, 42.34193], [4.402543, 4.189069, 0.273078], [0.443008, 0.029819, 27.458631], [0.276712, -0.037617, 35.909618], [0.342579, -0.05951, 44.415458], [2.763189, 2.83936, 27.461428], [2.932004, 2.783883, 35.909618], [2.871744, 2.755195, 44.393707], [1.97815, 1.009843, 29.69075], [1.97036, 1.003713, 38.076404], [1.945553, 1.033232, 46.685946], [4.763719, 1.720299, 29.468714], [4.79186, 1.735782, 37.973122], [4.80281, 1.735128, 46.401744], [1.23481, 3.835676, 29.683583], [1.238356, 3.825213, 38.076404], [1.27593, 3.849004, 46.674093], [4.093377, 4.535868, 29.464368], [4.059856, 4.557282, 37.973122], [4.05751, 4.558974, 46.390448], [-0.271138, -0.151725, 23.298488], [5.716928, -0.013743, 31.681106], [5.753504, -0.044388, 40.139907], [5.586551, -0.059504, 48.704138], [3.13338, 2.810793, 31.681841], [3.098212, 2.777112, 40.139907], [3.30314, 2.801845, 48.60757], [0.136823, 0.033662, 25.332708], [0.193608, -0.034232, 33.794474], [0.198551, -0.041425, 42.293523], [3.059644, 2.839113, 25.345635], [3.015108, 2.787268, 33.794474], [3.011959, 2.778994, 42.260962], [2.796913, 2.799498, -0.089335], [0.20682, -0.03043, 29.567164], [0.193608, -0.041002, 38.024763], [0.174752, -0.048055, 46.599004], [3.000478, 2.785817, 29.570726], [3.015108, 2.780498, 38.024763], [3.036683, 2.772852, 46.489879], [2.973072, -0.054806, 27.504116], [2.995779, -0.037617, 35.909618], [2.978569, -0.026745, 44.397014], [0.224531, 2.785051, 27.495818], [0.212937, 2.783883, 35.909618], [0.228835, 2.796968, 44.39993], [2.9296, 0.208868, 23.241239], [3.052028, -0.052327, 31.692399], [3.034437, -0.044388, 40.139907], [3.015413, -0.098335, 48.651263], [0.158123, 2.773397, 31.690566], [0.174279, 2.777112, 40.139907], [5.850584, 2.742603, 48.662418]]}}, "run_times": ["r²SCAN relaxation of a strained layer in the DFT code, 4 runs (20 atoms): 38 to 159 s each on 16 vCPUs (AMD EPYC, Intel Xeon).", "r²SCAN bands and permittivity of a strained layer in the DFT code, 2 runs (20 atoms): 112 to 217 s each on 16 vCPUs (Intel Xeon).", "r²SCAN, HSE06, dielectric-dependent hybrid and spin–orbit levels of a strained layer in the DFT code, 2 runs (20 atoms): 118 to 351 s each on 16 vCPUs (AMD EPYC, Intel Xeon).", "r²SCAN relaxation of the superlattice (120 atoms): 437 s on 16 vCPUs (Intel Xeon)."]}